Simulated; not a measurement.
{"formula": "AuTeBr", "space_group": "P2_1/c", "property": "relaxed structure and formation energy", "method": {"name": "r²SCAN+rVV10", "program": "dft", "known_error": "On layered crystals in our tests, it missed measured formation enthalpies by 0.08 eV per atom and volumes by 1.9% on average. Its competing phases and elements may have used any of our builds. Put on one zero, their energies agreed within 0.13 meV per atom in nine of ten, but about one magnetic run in fifty ended in another state."}, "notes": ["The values with spin–orbit coupling rest on a further run, with no atom moved. All the others leave it out.", "The hull is built from a list of measured and predicted phases of these elements, in the same method. Most of those were relaxed by a learned potential and then loosely by DFT, which in a few left the potential's cell as it was.", "In our tests the cohesive energies of 22 transition metals missed by 0.4 eV per atom on average, and a compound carries its elements' errors in proportion.", "The formation energy is relative to fcc Au, trigonal Te and solid Br₂.", "In our tests on compounds of Rh, Ir, Pd, Pt or Au with oxygen or a halogen, the gap in r²SCAN+rVV10 was typically 30 to 50% narrower than HSE06's, which may itself be too wide.", "With spin–orbit coupling a gap in r²SCAN+rVV10 is usually too narrow, so it needn't be nearer the real one than the gap without."], "caution": "Some of these results are doubtful; see the notes after them.", "values": {"formation_energy_eV_per_atom": -0.237, "energy_above_hull_meV_per_atom": 0, "cohesive_energy_eV_per_atom": 2.84, "band_gap_eV": 1.18, "gap_is_direct": true, "least_direct_gap_eV": 1.18, "density_g_per_cm3": 7.76, "volume_Å3_per_atom": 28.86, "magnetic_order": "none", "formation_energy_with_spin_orbit_eV_per_atom": -0.234, "band_gap_with_spin_orbit_eV": 1.08, "least_direct_gap_with_spin_orbit_eV": 1.11, "dimensions_of_bonding": 2, "is_polar": false, "nearest_neighbours_Å": {"Au–Br": 2.53, "Au–Te": 2.63}, "neighbours": {"Au": "2 Br at 2.53 and 3.34 Å and 3 Te (1 at 2.63, 1 at 2.66 and 1 at 2.69 Å) [AuBrTe₃ square, angles 79 to 99°; 1 more Br at 3.47 Å]", "Te": "3 Au (1 at 2.63, 1 at 2.66 and 1 at 2.69 Å)", "Br": "2 Au at 2.53 and 3.34 Å (85° apart)"}, "shortest_distances_of_other_pairs_Å": {"Au–Au": 3.78}, "lowest_mixture_of_other_formulas": [{"formula": "AuTe2Br", "space_group": "Cmcm", "share_of_atoms": 0.571, "formation_energy_eV_per_atom": -0.227, "structure_is_by_analogy": true}, {"formula": "TeBr4", "space_group": "C2/c", "share_of_atoms": 0.238, "formation_energy_eV_per_atom": -0.4, "structure_is_from": "the Materials Project"}, {"formula": "Au", "share_of_atoms": 0.191}], "energy_above_that_mixture_meV_per_atom": -12}, "structure": {"cell": {"a": 6.558, "b": 7.535, "c": 7.23, "beta": 104.19}, "sites": [["Au", "4e", 0.0246, 0.1366, 0.2633], ["Te", "4e", 0.2045, 0.6297, 0.9849], ["Br", "4e", 0.3169, 0.0994, 0.095]], "relaxed_in": "r²SCAN+rVV10", "before_relaxation": {"source": "a calculated one, made by putting other elements into a structure from the Materials Project or the Crystallography Open Database and relaxing it with the learned potential PET-OMat", "space_group": "P2_1/c", "cell": {"a": 7.408, "b": 7.824, "c": 7.311, "beta": 105.62}, "sites": [["Au", "4e", 0.0389, 0.1285, 0.2701], ["Te", "4e", 0.1697, 0.6452, 0.9883], ["Br", "4e", 0.2982, 0.0741, 0.1103]]}}, "notes_on_the_results": {"notes": ["DFT reaches this structure both by itself and after a learned potential has taken the relaxation's first steps. No distortion of lower symmetry was looked for, except any that an order of spins or orbitals brings, so the crystal may be unstable against one.", "Through its 3 Te and 2 Br, Au shares edges with 3 Au, and corners with 2 Au (Au–Te–Au 90°).", "The strongest bonds, judged by their lengths, form layers, and the shortest contact between those is Br–Br at 3.39 Å.", "Another structure of this formula, one built by analogy with a form of AuSeBr, in space group Pnma, lies 3 meV per atom above the crystal, which counts as a tie, and has nearly the same volume.", "No moments survive from a start with parallel spins.", "The band gap is direct, at a point near k = (0, 0.33, 0). Here k is in the reciprocal axes of the conventional cell."]}, "run_times": {"relaxation_and_ground_state": ["r²SCAN+rVV10 single point, 3 runs (12 atoms): from 7 s (3×3×3 k-mesh) to 14 s (24 k-points, spin-polarised) on 4 vCPUs, summing to 34 s.", "r²SCAN+rVV10 relaxation, 4 runs (12 atoms): from 27 s (3×3×3 k-mesh, 7 steps) to 65 s (120 k-points, 5 steps) on 4 vCPUs, summing to 3.1 min.", "r²SCAN+rVV10 single point with band energies, 3 runs (12 atoms, 36 k-points): from 18 s (bands at 30 k-points) to 38 s (bands at 75 k-points) on 4 vCPUs (Intel Xeon 6975P-C), summing to 76 s.", "r²SCAN+rVV10+SOC single point with band energies (12 atoms, 3×3×3 k-mesh, bands at 16 k-points): 32 s on 4 vCPUs (AMD EPYC 9R45).", "r²SCAN+rVV10+SOC single point with band energies (12 atoms, 3×3×3 k-mesh, with a search for the band edges over many further k-points): 13 s on 16 vCPUs (AMD EPYC).", "Together these used 25 vCPU-minutes."]}}